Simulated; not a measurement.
{"formula": "HfPt3", "space_group": "P6_3/mmc", "property": "Seebeck coefficient against doping and temperature", "of": {"carriers": "electrons"}, "method": {"name": "Boltzmann equation at a constant relaxation time, on HSE06's bands with spin–orbit coupling, as our own script fitted them to its levels and r²SCAN's", "program": "The DFT code and BoltzTraP2 26.3.1", "known_error": "In our tests on five undoped semimetals at 300 K, it had the wrong sign in two, and missed the measured coefficients by 8 to 79 μV/K, while it gave another, Fe₂VAl, a false gap of about 1 eV. In later tests with the DFT code on ScAs and WSi₂, whose bands overlap by over 1 eV, it had the right signs, and missed their small coefficients by up to 7 μV/K. Our only test on a doped crystal whose bands overlap by over 0.1 eV in r²SCAN was Cu₃SbSe₄, which is really a semiconductor, and there it missed measured coefficients by up to 370 μV/K."}, "notes": ["Each mass is that of one parabolic band with as many electrons and the same conductivity or Seebeck coefficient. Those are of the electrons alone, and count the undoped crystal's own among them.", "The values without an axis are for grains of all orientations side by side.", "While one sign of carrier conducts, the coefficient depends on how the relaxation time changes with energy, and not on its length. The second set of values has scattering in proportion to the density of states, which in doped crystals missed measurements by more, nearly always falling short, and sometimes had the wrong sign. Among undoped semimetals it had the measured sign in CoSi, NbP, NbAs, TaAs and ScAs, but on r²SCAN's bands not in Fe₂VAl.", "Doping only moves the Fermi level in the static crystal's bands, which is crude at 10²¹ per cm³. Phonon drag and polarons are left out, and whether the crystal can be so doped or so heated isn't calculated."], "caution": "Some of these results are doubtful; see the notes after them.", "structure": {"cell": {"a": 5.667, "c": 9.258}, "sites": [["Hf", "2a", 0, 0, 0], ["Hf", "2c", "1/3", "2/3", 0.25], ["Pt", "6g", 0.5, 0, 0], ["Pt", "6h", 0.8304, 0.6608, 0.25]], "relaxed_in": "r²SCAN", "starting_structure": "a measured one from the Crystallography Open Database"}, "values": {"net_doping_per_cm3": [1e+18, 1e+19, 1e+20, 1e+21], "seebeck_coefficient_microvolt_per_K": {"300 K": [-1, -2, -3, -9], "600 K": [-2, -2, -4, -14], "900 K": [1, 1, -2, -17]}, "seebeck_coefficient_with_scattering_by_density_of_states_microvolt_per_K": {"300 K": [16, 15, 13, 8], "600 K": [34, 34, 31, 16], "900 K": [38, 38, 38, 26]}, "seebeck_coefficient_by_axis_microvolt_per_K": {"a": {"300 K": [12, 12, 11, 1], "600 K": [23, 23, 22, 8], "900 K": [36, 36, 34, 19]}, "c": {"300 K": [-15, -15, -15, -14], "600 K": [-28, -28, -29, -28], "900 K": [-36, -36, -38, -39]}}, "conductivity_over_relaxation_time_1e18_per_ohm_m_s": {"300 K": [68, 68, 69, 81], "600 K": [70, 70, 70, 80], "900 K": [72, 72, 72, 80]}, "conductivity_over_relaxation_time_by_axis_1e18_per_ohm_m_s": {"a": {"300 K": [51, 51, 50, 44], "600 K": [53, 53, 51, 44], "900 K": [56, 56, 54, 45]}, "c": {"300 K": [100, 100, 110, 150], "600 K": [100, 100, 110, 150], "900 K": [100, 110, 110, 150]}}, "undoped_seebeck_coefficient_microvolt_per_K": {"300 K": -1, "600 K": -2, "900 K": 1}, "undoped_seebeck_coefficient_with_scattering_by_density_of_states_microvolt_per_K": {"300 K": 16, "600 K": 34, "900 K": 38}, "undoped_seebeck_coefficient_by_axis_microvolt_per_K": {"a": {"300 K": 12, "600 K": 23, "900 K": 36}, "c": {"300 K": -15, "600 K": -28, "900 K": -36}}, "undoped_conductivity_over_relaxation_time_1e18_per_ohm_m_s": {"300 K": 68, "600 K": 70, "900 K": 72}, "undoped_conductivity_over_relaxation_time_by_axis_1e18_per_ohm_m_s": {"a": {"300 K": 51, "600 K": 53, "900 K": 56}, "c": {"300 K": 100, "600 K": 100, "900 K": 100}}, "undoped_carriers_of_each_sign_per_cm3": {"300 K": 3.4e+20, "600 K": 3.5e+20, "900 K": 3.9e+20}, "fermi_level_above_the_conduction_band_bottom_eV": {"300 K": [0.19, 0.19, 0.21, 0.39], "600 K": [0.18, 0.18, 0.21, 0.38], "900 K": [0.17, 0.18, 0.2, 0.37]}, "conductivity_mass_in_electron_masses": {"300 K": [0.43, 0.44, 0.45, 0.54], "600 K": [0.45, 0.45, 0.46, 0.55], "900 K": [0.48, 0.49, 0.49, 0.58]}, "seebeck_mass_in_electron_masses": {"300 K": [0.86, 0.86, 0.87, 0.88], "600 K": [0.87, 0.87, 0.87, 0.87], "900 K": [0.87, 0.87, 0.87, 0.85]}, "highest_power_factor_over_relaxation_time_1e10_W_per_m_K2_s": {"300 K": 0.64, "600 K": 1.7, "900 K": 2.4}, "doping_at_that_power_factor_per_cm3": {"300 K": 1e+21, "600 K": 1e+21, "900 K": 1e+21}, "seebeck_coefficient_at_that_power_factor_microvolt_per_K": {"300 K": -9, "600 K": -14, "900 K": -17}, "overlap_of_these_bands_eV": 0.64}, "ground_state": {"method": "r²SCAN", "program": "dft", "energy_above_hull_meV_per_atom": 0, "magnetic_order": "none"}, "notes_on_the_results": {"notes": ["The bands are r²SCAN's, corrected by a fit to HSE06's own levels at 48 k-points. Near the edges the fit misses a point that is left out of it by about 13 meV, on average.", "The bands have an overlap of 0.64 eV, against an overlap of 0.61 eV in r²SCAN with spin–orbit coupling. A narrow gap or an overlap can change much with the method, and these results with it. HSE06 was made self-consistent on a thin k-mesh, which can widen a narrow gap by about 0.05 eV.", "Within 0.3 eV of their bottom, the conduction bands have minima at K (2 valleys). Near the valence band's top the fit misses one of HSE06's own levels by 25 meV. Valleys with a barrier of under 15 meV between them count as one.", "BoltzTraP2 interpolated the bands from 607 k-points that symmetry leaves distinct, and misses further points in and around the overlap by about 3 meV.", "If the real crystal has a gap, even HSE06 may leave it too narrow or closed, since the structure was relaxed without one, which can move the bonds that set it.", "The undoped crystal's own electrons and holes change the coefficient by 10 μV/K or more up to 10²¹ per cm³ at 300 K, up to 10²¹ at 600 K and up to 10²¹ at 900 K, and the second set's often at heavier doping and lower temperature too. Those values, of which some even have their sign reversed, hang on the overlap, and on giving electrons and holes the same relaxation time.", "The undoped values hang on the overlap, and the coefficient above all on the assumption that electrons and holes have the same relaxation time. At 300 and 600 K the two sets disagree even in its sign, so the bands alone don't settle it.", "The highest power factor is sought among the dopings of 10¹⁷ to 10²¹ per cm³ that give the coefficient the carriers' own sign, and leave the Fermi level within 0.5 eV of the overlap. At 300, 600 and 900 K it is still rising at one of those limits. At 300, 600 and 900 K its coefficient is under 100 μV/K in size, so the carriers' own conduction of heat would leave a poor thermoelectric."]}, "run_times": {"this_property": ["r²SCAN+SOC single point with band energies, 19 runs (16 atoms, 320 k-points): from 27 s (bands at 5 k-points) to 2.4 min (bands at 49 k-points) on 16 vCPUs, summing to 19 min.", "Gaussian-process model of a hybrid's correction to the bands, 4 runs: 2 to 4 s each on 4 vCPUs (Intel Xeon), summing to 11 s.", "HSE06+SOC single point with band energies, 7 runs (16 atoms, 18 k-points, bands at 6 k-points, light settings): 82 s to 2.6 min each on 32 vCPUs, summing to 14 min.", "BoltzTraP2, band interpolation and Boltzmann transport (16 atoms, 18 bands, 607 irreducible k-points): 19 s on 4 vCPUs (Intel Xeon).", "BoltzTraP2, band interpolation and search for valleys (16 atoms, 18 bands, 607 irreducible k-points): 12 s on 4 vCPUs (Intel Xeon).", "Together these used 13 vCPU-hours."]}}